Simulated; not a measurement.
{"formula": "Fe4Ir15Pd", "space_group": "P4/mmm", "property": "orbital make-up of the electronic states", "method": {"name": "r²SCAN, with Löwdin's projections of the states", "program": "our DFT code", "known_error": "In our tests on 61 crystals, our DFT code and VASP agreed within 0.05 eV on a centre and 1 point on a share nine times in ten, but another choice of orbitals often changes a share by 10 to 60% of itself, and typically moves a centre by 0.1 eV, or by 0.3 for an early metal's d and 0.7 for a metal's p."}, "notes": ["Our DFT code projects the states on free atoms' orbitals, made orthogonal by Löwdin's method, and our own script averages over energy, so counts and shares are approximate.", "A shell's centre is the mean energy of the middle 80% of its filled states, over all its element's atoms, and its marks are the means around their 10% and 90% points. Its count includes its share of the bonds, so a formally empty shell has one too.", "Energies are from the Fermi level, and states are counted down to −12 eV. A shell may have gaps between its marks, so its centre is a mean and needn't be a level. Weight in a distant band can pull a mark far out, and the centre too.", "Densities of states are of both spins, and are converged to about 5%, except beside narrow peaks and in dips. Those at the Fermi level are averaged over about 0.1 eV, so beside a steep edge they take in its tail.", "The rest of the states lies in shells that aren't named, such as most elements' outer s, or in no orbital, as between the atoms. Most metals' empty p shells aren't projected on, so their neighbours' counts and shares take in part of that weight.", "These states are calculated without spin–orbit coupling, which would split Ir 5d.", "The remaining notes are on the crystal's structure and ground state.", "r²SCAN puts the magnetic metals Cr, Fe and Co too low in energy beside many of their compounds, so one that has been made can seem unstable, most of all where that element is among its competing phases.", "r²SCAN can give a metal moments that are too large, or that the real one lacks, and can choose the wrong order."], "structure": {"cell": {"a": 3.815, "c": 19.087}, "sites": [["Fe", "2g", 0, 0, 0.2004], ["Fe", "2g", 0, 0, 0.4002], ["Ir", "1c", 0.5, 0.5, 0], ["Ir", "2e", 0, 0.5, 0.5], ["Ir", "2h", 0.5, 0.5, 0.202], ["Ir", "2h", 0.5, 0.5, 0.4006], ["Ir", "4i", 0, 0.5, 0.1031], ["Ir", "4i", 0, 0.5, 0.3011], ["Pd", "1a", 0, 0, 0]], "relaxed_in": "r²SCAN", "starting_structure": "a calculated one from the Alexandria database"}, "values": {"filled_shells": {"Fe 3d": {"electrons_per_atom": 6.5, "centre_eV": -3.53, "lower_mark_eV": -5.9, "upper_mark_eV": -1.0}, "Ir 5d": {"electrons_per_atom": 7.9, "centre_eV": -3.5, "lower_mark_eV": -6.4, "upper_mark_eV": -0.7}, "Pd 4d": {"electrons_per_atom": 9.1, "centre_eV": -4.03, "lower_mark_eV": -6.5, "upper_mark_eV": -1.3}}, "states_at_the_fermi_level_per_eV_per_atom": 0.93, "mean_states_per_eV_per_atom_in_ranges_from_the_fermi_level": {"−1.5 to 0 eV": 1.14, "−0.3 to 0 eV": 1.09, "0 to 0.3 eV": 0.86, "0 to 1.5 eV": 0.9}, "shares_at_the_fermi_level_percent": {"Ir 5d": 76, "Fe 3d": 10, "Pd 4d": 4, "the rest": 9}, "states_at_the_fermi_level_per_eV_per_atom_of_its_element": {"Fe 3d": 0.49, "Ir 5d": 0.95, "Pd 4d": 0.83}}, "ground_state": {"method": "r²SCAN", "program": "our DFT code", "energy_above_hull_meV_per_atom": 65, "magnetic_order": "antiferromagnetic"}, "notes_on_the_results": {"notes": ["Within 1.5 eV of the Fermi level the density of states, per eV and atom and averaged over about 0.1 eV, is highest (1.53) at the upper end of that range. Within 1.5 eV of the Fermi level it is lowest (0.64) at +0.50 eV."]}, "run_times": {"this_property": ["Our DFT code, r²SCAN single point with density of states (40 atoms, 135 k-points, 612-point k-mesh for the density of states, spin-polarised): 3.4 min on 16 vCPUs (AMD EPYC)."]}}